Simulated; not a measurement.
{"formula": "RbDyO2", "space_group": "R-3m", "property": "point defect", "of": {"defect": "Rb on Dy's site"}, "method": {"name": "DD-RSH-CAM supercell at one k-point, with the atoms held where r²SCAN left them after a search in PBEsol, and corrected for its size", "program": "VASP 6.6.1, with our DFT code for the band gap and the permittivities, and pydefect 0.10.1 for the correction"}, "notes": ["Charges from 0 to −2 were calculated, in a supercell of 48 atoms whose images lie 9.7 Å apart. There, at one mean-value k-point, away from Γ, VASP relaxed eight defect structures with PBEsol, and then, with r²SCAN, the best at each charge that the defect held. A relaxation stops, often at its first step in the second functional, once it is predicted to gain under 4 meV more in the first or 8 meV in the second, and that gain is counted. One that runs out of steps may have up to 50 meV left. The size correction (after Kumagai and Oba) uses a static permittivity of 10.0 to 17.0 by axis.", "Only the nearest neighbours are listed, so longer bonds may be left out.", "In our tests on nine oxides of Zn, Cd or main-group metals, DD-RSH-CAM's gap was always wider than the measured one, by 0.7 eV on average. So this gap may be too wide, and levels may lie nearer one edge or both than is given.", "The remaining notes are on the crystal's structure and ground state.", "Dy is calculated as trivalent, with its 4f electrons held in the core, so their moment and levels are left out. Its PAW file is pslibrary's, regenerated with an added f projector that was set by agreement with VASP.", "The gap in r²SCAN is usually too narrow, but the 4f levels that are left out, above all Pr's and Tb's, can really lie inside a wide gap, and make the real one narrower still."], "caution": "Some of these results are doubtful; see the notes after them.", "structure": {"cell": {"a": 3.478, "c": 19.527}, "sites": [["Rb", "3a", 0, 0, 0], ["Dy", "3b", 0, 0, 0.5], ["O", "6c", 0, 0, 0.2253]], "relaxed_in": "r²SCAN", "starting_structure": "a measured one from the Crystallography Open Database"}, "values": {"host_band_gap_eV": 6.7, "stable_charges": [0, -1, -2], "further_charges_may_be_stable": true, "transition_levels": [{"charges": "0/-1", "above_valence_band_eV": null, "below_conduction_band_eV": null}, {"charges": "-1/-2", "above_valence_band_eV": 2.66, "below_conduction_band_eV": 4.04}]}, "ground_state": {"method": "r²SCAN", "program": "our DFT code", "energy_above_hull_meV_per_atom": 0, "magnetic_order_without_4f_moments": "none"}, "notes_on_the_results": {"notes": ["VASP then ran DD-RSH-CAM on three of the defect's structures and on the perfect cell, with the atoms held. Those are the states that were stable in r²SCAN or might become so, and the hybrid hasn't tested any other charge. The valence-band top is the perfect cell's highest level, moved by r²SCAN's step from its k-point to the true top, and the gap of 6.7 eV is DD-RSH-CAM's by our DFT code. The 4f electrons of Dy are held in the core, so any band edge, level or trapping that they would bring is left out. DD-RSH-CAM's share of exact exchange falls from 100% at short range to 29% at long range, which is the inverse of the crystal's electronic permittivity, and is half way between at 0.3 Å.", "As the Fermi level rises through the gap, the defect's charge goes from 0 to −1, then −2. (0/−1) isn't settled: at a charge of 0, a further hole may well be held like the one before it, but this method can't show by how much. (−1/−2) lies 2.66 eV above the valence-band top and 4.04 eV below the conduction-band bottom. It isn't known whether the defect can turn positive.", "Counting from the valence-band top, the study from r²SCAN's energies, in HSE06's gap of 5.1 eV, has (0/−1) not settled; (−1/−2) at 1.66 eV. That puts (−1/−2) 3.41 eV below HSE06's conduction-band bottom. That study's energy at a charge of −1 isn't plain r²SCAN's, whose self-interaction tends to spread a carrier. The trapped hole's energy is taken from its orbital, as calculated in the same structure without that carrier.", "At a charge of −2, it has 6 O at 2.68 Å, where Dy had 6 O at 2.31 Å. At a charge of −1, with one unpaired electron and 84% of the atoms' spin on one O, it has 6 O at 2.59 to 2.69 Å, where Dy had 6 O at 2.31 Å.", "With self-interaction taken out, the study in r²SCAN traps a hole 1.66 eV from the valence-band top, at a charge of −1. Methods can differ by half an eV or more on such a carrier, even on one structure.", "Another form of this crystal is 2 meV per atom lower, so this one may be unstable to a distortion that this supercell can't hold."], "on_the_method": {"known_error": "This sort of defect wasn't checked systematically, but donors' levels deeper than 0.1 eV were 0.4 eV from measured ones on average, and anion vacancies' 0.2 eV."}}, "run_times": {"this_property": ["Our DFT code, r²SCAN DFPT permittivity and Born charges with their ground state (4 atoms, 196 k-points, 256-point k-mesh for the field's response in a reduced basis, 672-point k-mesh for the sum of the electric susceptibility): 94 s on 4 vCPUs (AMD EPYC).", "Our DFT code, RPA@r²SCAN dielectric matrix at one q-point with its ground state (4 atoms, 16 k-points, 612 empty bands, 150 eV screening cutoff): 4 s on 4 vCPUs (Intel Xeon).", "Our DFT code, DD-RSH-CAM single point (4 atoms, 81 k-points): 8 s on 16 vCPUs (Intel Xeon).", "Our DFT code, DD-RSH-CAM's screened stand-in single point with band energies (4 atoms, 81 k-points, bands at 2 k-points): 13 s on 16 vCPUs (AMD EPYC).", "Our DFT code, r²SCAN single point (4 atoms, 196 k-points): 5 s on 4 vCPUs (AMD EPYC).", "Our DFT code, HSE06 single point with band energies (4 atoms, 81 k-points, bands at 2 k-points): 19 s on 16 vCPUs (AMD EPYC).", "Our DFT code, r²SCAN single point with band energies (4 atoms, 432 k-points, bands at 4 k-points): 7 s on 4 vCPUs (AMD EPYC).", "Our DFT code, r²SCAN DFPT Γ-point phonons, permittivity and Born charges with their ground state (4 atoms, 196 k-points, 256-point k-mesh for the field's response in a reduced basis, 672-point k-mesh for the sum of the electric susceptibility): 99 s on 4 vCPUs (Intel Xeon 6975P-C).", "pydefect, finite-size charge corrections, 14 runs: 2 to 6 s each on 4 vCPUs, summing to 45 s.", "Its runs, timed or not, include those on the perfect crystal, and the semilocal search for the defect's structures."]}}